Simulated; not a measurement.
{"formula": "MnTaO4", "space_group": "P2/c", "property": "lattice thermal conductivity", "of": {"temperature_K": 300}, "method": {"name": "harmonic phonons by finite displacements in r²SCAN+U", "program": "Our DFT code for the forces and phonopy 4.13 for the interpolation, with our own scripts for the force constants and sums", "known_error": "In our tests of r²SCAN, 11 of 136 crystals with a measured structure had an imaginary mode, and in 7 crystals whose lowest mode was at 20i to 73i cm⁻¹, VASP's lay within 9 cm⁻¹ of it."}, "notes": ["Wavevectors q are in the reciprocal axes of the conventional cell.", "The values leave out spin–orbit coupling.", "The remaining notes are on the crystal's structure and ground state.", "In our tests on oxides, the gap in r²SCAN with a U missed measured ones by 0.5 eV on average, and was about as often too wide as too narrow.", "r²SCAN+U can choose the wrong magnetic order, or give one to a crystal that really has none."], "caution": "The crystal's structure or ground state is in some doubt; see the notes after the results.", "structure": {"cell": {"a": 4.653, "b": 5.695, "c": 4.977, "beta": 92.21}, "sites": [["Mn", "2e", 0, 0.1575, 0.25], ["Ta", "2f", 0.5, 0.6681, 0.25], ["O", "4g", 0.2277, 0.124, 0.5714], ["O", "4g", 0.2779, 0.3866, 0.072]], "relaxed_in": "r²SCAN+U (U = 1.7 eV on Mn)", "starting_structure": "a calculated one from the Alexandria database"}, "values": {"conductivity_W_per_m_K": null}, "ground_state": {"method": "r²SCAN+U", "program": "our DFT code", "energy_above_hull_meV_per_atom": 8, "magnetic_order": "antiferromagnetic"}, "notes_on_the_results": {"notes": ["No conductivity was calculated, since the Boltzmann equation needs every phonon to be real.", "There are imaginary modes at 2 of the 8 wavevectors that were calculated. The lowest calculated mode is 139i cm⁻¹ at q = (1/2, 0, 0). It has 90% of its kinetic energy on O, and moves the atoms mostly along b. O moves furthest. So the crystal would distort at 0 K, unless zero-point motion prevents it. Heat can make such a structure stable, which harmonic phonons can't show.", "The remaining notes are on the crystal's structure and ground state.", "The crystal lies 8 meV per atom above another structure of this formula, one from the Materials Project in space group P-1."]}, "run_times": {"this_property": ["Our DFT code, r²SCAN+U single point, 85 runs (spin-polarised): from 35 s (24 atoms, 216 k-points) to 3.4 min (48 atoms, 108 k-points) on 16 vCPUs (AMD EPYC), summing to 2.9 h.", "Our DFT code, PBEsol+U single point, 4 runs (24 atoms, spin-polarised): from 11 s to 15 s (both of those: 36 k-points) on 4 vCPUs (AMD EPYC), summing to 50 s.", "Our DFT code, PBEsol+U single point, 2 runs (24 atoms, spin-polarised): 17 s (144 k-points) and 19 s (192 k-points) on 16 vCPUs (AMD EPYC).", "Our DFT code, PBEsol+U search for the lowest filling of the orbitals, 2 runs (24 atoms, 12 k-points, spin-polarised, light settings): 7 s each on 4 vCPUs (AMD EPYC).", "Our DFT code, PBEsol+U relaxation (24 atoms, 72 k-points, spin-polarised, 6 steps): 21 s on 16 vCPUs (AMD EPYC).", "Our DFT code, PBEsol+U single point with band energies, 2 runs (24 atoms, 144 k-points, spin-polarised): 18 s (bands at 5 k-points) and 36 s (bands at 156 k-points) on 16 vCPUs (AMD EPYC).", "Our DFT code, PBEsol+U DFPT permittivity and Born charges with their ground state (24 atoms, 144 k-points, further k-points of its own for the field's response, spin-polarised): 3.1 min on 16 vCPUs (AMD EPYC).", "phonopy, phonon spectrum and thermal properties from given force constants (12 atoms): 5 s on 4 vCPUs (AMD EPYC).", "phonopy, phonon density of states from given force constants (12 atoms): 3 s on 4 vCPUs (AMD EPYC).", "Together these used 48 vCPU-hours."]}}